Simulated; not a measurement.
{"formula": "CaAu4ZnAl2", "space_group": "R-3m", "property": "plasma frequency and Fermi velocity", "method": {"name": "r²SCAN", "program": "The DFT code and BoltzTraP2 26.3.1", "known_error": "In our tests on 28 metals, its plasma frequencies missed the measured ones by 13% in the median and were mostly too high, most of all in the magnets Fe and FeSn, at 1.7 and 2.6 times the measured."}, "notes": ["BoltzTraP2 interpolated the bands from 438 irreducible k-points. The sums over the Fermi surface are at 300 K, without spin–orbit coupling. The plasma frequency is Drude's, unscreened. All electrons are taken to have one mean free path λ, which isn't calculated. Correlations that make electrons heavier are left out."], "values": {"plasma_frequency_eV": 6.23, "rms_fermi_velocity_1e5_m_per_s": 9.55, "resistivity_times_mean_free_path_1e-16_ohm_m2": 12.6, "lowest_plasma_frequency_eV": 4.24, "highest_plasma_frequency_eV": 7.02, "resistivity_times_mean_free_path_along_best_axis_1e-16_ohm_m2": 10.4, "resistivity_times_mean_free_path_along_worst_axis_1e-16_ohm_m2": 22.3}, "structure": {"cell": {"a": 4.387, "c": 26.932}, "sites": [["Ca", "3a", 0, 0, 0], ["Au", "6c", 0, 0, 0.1346], ["Au", "6c", 0, 0, 0.4009], ["Zn", "3b", 0, 0, 0.5], ["Al", "6c", 0, 0, 0.2414]], "relaxed_in": "r²SCAN", "starting_structure": "a calculated one from the Alexandria database"}, "ground_state": {"method": "r²SCAN", "program": "dft", "energy_above_hull_meV_per_atom": 93, "magnetic_order": "none"}, "notes_on_the_results": {"notes": ["The plasma frequency is 7.02 eV in the ab plane and 4.24 along c, with a root mean square of 6.23. On their own k-mesh, these sums have 0.30 states per eV and atom at the Fermi level.", "The resistivity times λ is 10.4 × 10⁻¹⁶ Ω m² in the ab plane and 22.3 along c, with a harmonic mean of 12.6."]}, "run_times": {"this_property": ["r²SCAN single point with band energies (8 atoms, 392 k-points, bands at 66 k-points): 17 s on 4 vCPUs (AMD EPYC).", "r²SCAN single point with band energies, 4 runs (8 atoms, 392 k-points): from 10 s (bands at 438 k-points) to 30 s (bands at 320 k-points) on 16 vCPUs, summing to 68 s.", "BoltzTraP2, band interpolation and Boltzmann transport, 3 runs (8 atoms, 6 bands): from 13 s (438 irreducible k-points) to 22 s (144 irreducible k-points) on 4 vCPUs, summing to 52 s.", "Together these used 23 vCPU-minutes."]}}